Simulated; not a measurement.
{"material": "amorphous Si₀.₆Zr₀.₄O₂ on Si", "family": "amorphous insulators on silicon, germanium and other cubic channels", "design": {"channel": "Si", "host": "Si", "guest": "Zr", "share": 0.4, "nitrogen": 0}, "what": "one periodic stack of amorphous Si₀.₆Zr₀.₄O₂ and Si(001), with two interfaces", "formula": "Zr16O96Si112", "method": "A stack is periodic, with two abrupt interfaces on Si(001), and has no native oxide, interlayer, hydrogen or fixed charge. The insulator has just enough extra anions to take the electrons of the faces' cut bonds. The insulator was melted and quenched between the faces by the learned potential PET-MAD, with every mass set to 25 u, under restraints that keep the channel whole, its back bonds free of anions, the anions apart and the film unpolarised. Then r²SCAN relaxed it for up to about eight steps at one k-point, with the channel's inner planes held, and lined up the two sides by the potentials at their atoms. The insulator's edges are medians over 6 cells of the glass alone, which PET-MAD quenched and r²SCAN relaxed. They are from PBE0 with 1/ε∞ of exact exchange, in one snapshot of PET-MAD's zero-point and 300 K vibrations. The channel's edges are HSE06's at r²SCAN's lattice, with the valence edge raised as spin–orbit coupling raises r²SCAN's. The code is our DFT code, but for the channel's lattice and spin–orbit shift and the glass's ε∞, which are VASP's.", "check_against_measurements": {"summary": "This method failed its check, against internal photoemission from one group on 12 channels and photoemission from seven groups on silicon. Between channels, a change in the insulator's conduction edge over the channel's valence edge was 0.68 eV off (root mean square), where 0.5 was allowed and predicting no change gives 0.70. A change of insulator was 0.69 eV off for electrons, against 0.64, and 0.87 for holes, against 0.92. Without silica, both were about twice as far off as predicting no change. Against internal photoemission, the conduction edges of insulators other than silica lay 0.5 eV too low on silicon, on average, and 0.5 eV too high on germanium. Barriers for holes were 0.7 eV too high on average, and Al₂O₃'s and HfO₂'s on silicon 0.9 to 2.3 eV too high. Nine of the alloy channels weren't compared, SiGe among them. The channel's gap, which the barrier for electrons subtracts, is unchecked, as are the density, the permittivity and the bonds.", "properties": {}}, "caveats": ["The potential feels no long-range field, and it sets where the ions near the interface end up, and so the interface's dipole. Melting eight pairs again in r²SCAN moved their mean barriers by up to 0.7 eV, and the standard errors leave that out.", "A stack has a gap if r²SCAN gives it over 0.3 eV at its one k-point. The others are averaged in, and the mean is unsound if they are the majority.", "By our own rule, a cell is partly crystallised if its cations' strongest Bragg peak is over half a perfect crystal's. Glassy ones have 0.15 to 0.4 of it, and some lie between.", "The hybrid's gaps of these glasses can miss those of real films by about 2 eV either way. Silica's is 9.9 eV against a measured 8.9 (Afanas'ev and Stesmans, 2000)."], "against_photoemission": "This very pair wasn't compared. In the check's Si₀.₆Hf₀.₄O₂ on Si, the insulator's conduction edge over the channel's valence edge is 0.28 eV above one group's measured value, and the barrier for holes is 1.22 eV above one group's measured value. In the check's SiO₂ on Si, the insulator's conduction edge over the channel's valence edge is 0.11 eV below the median of 3 series of measurements (whose values span 0.2 eV), and the barrier for holes is 1.13 eV above the median of 5 series of measurements (whose values span 0.5 eV). This design may miss by another amount.", "this_stack": {"electron_barrier_ev": 2.179, "hole_barrier_ev": 4.452, "r2scan_gap_at_one_k_point_ev": 0.844}, "mean_of_all_stacks": {"electron_barrier_ev": 2.07, "hole_barrier_ev": 4.562, "percent_with_a_gap": 100.0}, "partly_crystallised": false, "strongest_bragg_peak_of_the_cations": 0.279, "mean_atom_of_the_channel_faces": {"bonds_to_insulator_anions": 2.062, "bonds_to_insulator_cations": 0.0, "bonds_along_the_face": 0.0, "share_with_under_four_bonds": 0.0}, "largest_force_left_ev_angstrom": 0.083, "quench_ps": 13.8, "structure_from_learned_potential": {"lattice_angstrom": [[10.88, 0.0, 0.0], [0.0, 10.88, 0.0], [0.0, 0.0, 31.438]], "sites_fractional": [["Si", 0.0478, 0.0193, 0.4368], ["Si", 0.2229, 0.2585, 0.4293], ["Si", 0.0056, 0.497, 0.4252], ["Si", 0.2243, 0.6952, 0.4239], ["Si", 0.491, 0.0164, 0.4311], ["Si", 0.7101, 0.205, 0.4412], ["Si", 0.5559, 0.5058, 0.4561], ["Si", 0.7094, 0.7379, 0.4361], ["Si", 0.1129, 0.3708, 0.3799], ["Si", 0.3689, 0.1409, 0.3889], ["Si", 0.1306, 0.8701, 0.3896], ["Si", 0.3826, 0.5978, 0.3882], ["Si", 0.6189, 0.3702, 0.398], ["Si", 0.8716, 0.1114, 0.3986], ["Si", 0.6108, 0.8769, 0.3901], ["Si", 0.8636, 0.6304, 0.3935], ["Si", 0.9845, 0.2357, 0.3462], ["Si", 0.2528, 0.0012, 0.3465], ["Si", 0.9945, 0.7493, 0.3478], ["Si", 0.2483, 0.4974, 0.3432], ["Si", 0.5016, 0.2562, 0.3473], ["Si", 0.7487, 0.9961, 0.3489], ["Si", 0.4919, 0.7441, 0.3468], ["Si", 0.7459, 0.4961, 0.3498], ["Si", 0.125, 0.125, 0.3028], ["Si", 0.375, 0.375, 0.3028], ["Si", 0.125, 0.625, 0.3028], ["Si", 0.375, 0.875, 0.3028], ["Si", 0.625, 0.125, 0.3028], ["Si", 0.875, 0.375, 0.3028], ["Si", 0.625, 0.625, 0.3028], ["Si", 0.875, 0.875, 0.3028], ["Si", 0.0, 0.0, 0.2595], ["Si", 0.25, 0.25, 0.2595], ["Si", 0.0, 0.5, 0.2595], ["Si", 0.25, 0.75, 0.2595], ["Si", 0.5, 0.0, 0.2595], ["Si", 0.75, 0.25, 0.2595], ["Si", 0.5, 0.5, 0.2595], ["Si", 0.75, 0.75, 0.2595], ["Si", 0.125, 0.375, 0.2163], ["Si", 0.375, 0.125, 0.2163], ["Si", 0.125, 0.875, 0.2163], ["Si", 0.375, 0.625, 0.2163], ["Si", 0.625, 0.375, 0.2163], ["Si", 0.875, 0.125, 0.2163], ["Si", 0.625, 0.875, 0.2163], ["Si", 0.875, 0.625, 0.2163], ["Si", 0.0, 0.25, 0.173], ["Si", 0.25, 0.0, 0.173], ["Si", 0.0, 0.75, 0.173], ["Si", 0.25, 0.5, 0.173], ["Si", 0.5, 0.25, 0.173], ["Si", 0.75, 0.0, 0.173], ["Si", 0.5, 0.75, 0.173], ["Si", 0.75, 0.5, 0.173], ["Si", 0.125, 0.125, 0.1298], ["Si", 0.375, 0.375, 0.1298], ["Si", 0.125, 0.625, 0.1298], ["Si", 0.375, 0.875, 0.1298], ["Si", 0.625, 0.125, 0.1298], ["Si", 0.875, 0.375, 0.1298], ["Si", 0.625, 0.625, 0.1298], ["Si", 0.875, 0.875, 0.1298], ["Si", 0.0062, 0.003, 0.0872], ["Si", 0.2518, 0.2464, 0.0849], ["Si", 0.9971, 0.5066, 0.0861], ["Si", 0.2541, 0.7456, 0.0863], ["Si", 0.4994, 0.0077, 0.0855], ["Si", 0.7515, 0.2491, 0.0862], ["Si", 0.5051, 0.4982, 0.0862], ["Si", 0.747, 0.7523, 0.0869], ["Si", 0.1324, 0.3856, 0.0455], ["Si", 0.3818, 0.1301, 0.0375], ["Si", 0.1349, 0.8795, 0.0449], ["Si", 0.3895, 0.6288, 0.0425], ["Si", 0.6286, 0.3729, 0.0419], ["Si", 0.895, 0.1409, 0.0445], ["Si", 0.6362, 0.8915, 0.0445], ["Si", 0.866, 0.6292, 0.0419], ["Si", 0.9924, 0.2949, 0.9991], ["Si", 0.285, 0.9702, 0.999], ["Si", 0.9777, 0.7833, 0.0072], ["Si", 0.279, 0.4832, 0.0027], ["Si", 0.4891, 0.2805, 0.9933], ["Si", 0.7886, 0.0004, 0.0044], ["Si", 0.5043, 0.7762, 0.0027], ["Si", 0.7636, 0.4801, 0.997], ["Zr", 0.4839, 0.5446, 0.5987], ["Zr", 0.8251, 0.0985, 0.6989], ["Si", 0.8907, 0.9756, 0.7979], ["O", 0.9927, 0.0893, 0.6775], ["Zr", 0.1699, 0.1424, 0.5722], ["O", 0.568, 0.8875, 0.5365], ["O", 0.6215, 0.6933, 0.7902], ["O", 0.7581, 0.8983, 0.8958], ["O", 0.6653, 0.7481, 0.6475], ["O", 0.5574, 0.2477, 0.9481], ["O", 0.7286, 0.223, 0.8816], ["O", 0.7975, 0.2738, 0.7029], ["O", 0.4197, 0.3356, 0.7081], ["Si", 0.1327, 0.1373, 0.6758], ["Si", 0.7212, 0.3683, 0.5204], ["Si", 0.5153, 0.794, 0.7771], ["Zr", 0.8695, 0.0201, 0.9101], ["O", 0.264, 0.7195, 0.4744], ["O", 0.3122, 0.5151, 0.564], ["O", 0.5192, 0.3364, 0.8705], ["Zr", 0.1786, 0.9268, 0.7539], ["O", 0.4715, 0.5981, 0.9065], ["Zr", 0.6852, 0.8005, 0.849], ["O", 0.2361, 0.5985, 0.8449], ["Zr", 0.4328, 0.0066, 0.8377], ["O", 0.4474, 0.1974, 0.8048], ["O", 0.2871, 0.8074, 0.5478], ["O", 0.765, 0.7932, 0.5695], ["Si", 0.1201, 0.5163, 0.8621], ["O", 0.2029, 0.1045, 0.6326], ["O", 0.8862, 0.8918, 0.9879], ["O", 0.8323, 0.85, 0.814], ["O", 0.0138, 0.4062, 0.7469], ["O", 0.7859, 0.9857, 0.5189], ["Si", 0.5431, 0.0617, 0.6567], ["Zr", 0.6506, 0.5242, 0.7606], ["Zr", 0.3674, 0.182, 0.7427], ["O", 0.1385, 0.1392, 0.4439], ["O", 0.093, 0.4822, 0.526], ["O", 0.4984, 0.8148, 0.7277], ["O", 0.1484, 0.3836, 0.8841], ["O", 0.0663, 0.9537, 0.4837], ["Si", 0.1357, 0.6513, 0.938], ["O", 0.2432, 0.7416, 0.9228], ["O", 0.6954, 0.655, 0.8869], ["O", 0.439, 0.5108, 0.4875], ["O", 0.4945, 0.5578, 0.6633], ["O", 0.0347, 0.4973, 0.8215], ["Zr", 0.3046, 0.5777, 0.7786], ["O", 0.5843, 0.7285, 0.9623], ["O", 0.0528, 0.6414, 0.6823], ["O", 0.5953, 0.6418, 0.4405], ["O", 0.0377, 0.966, 0.7903], ["Si", 0.1862, 0.0054, 0.9042], ["Zr", 0.2569, 0.5187, 0.4976], ["O", 0.7536, 0.2433, 0.4916], ["O", 0.3943, 0.9556, 0.4649], ["O", 0.7705, 0.0761, 0.9602], ["O", 0.1955, 0.3161, 0.5854], ["O", 0.9101, 0.4475, 0.6591], ["O", 0.4483, 0.5569, 0.738], ["O", 0.2342, 0.0083, 0.9529], ["O", 0.5035, 0.8409, 0.872], ["O", 0.2377, 0.4871, 0.7191], ["Zr", 0.8833, 0.1167, 0.5438], ["O", 0.6823, 0.5154, 0.9546], ["O", 0.9536, 0.4121, 0.4643], ["O", 0.6002, 0.1048, 0.4518], ["O", 0.9556, 0.2264, 0.8883], ["O", 0.6855, 0.0308, 0.6668], ["Zr", 0.4242, 0.8962, 0.5732], ["Zr", 0.2454, 0.9007, 0.497], ["O", 0.0983, 0.5269, 0.6132], ["O", 0.7789, 0.1759, 0.5908], ["O", 0.0433, 0.9635, 0.9056], ["Si", 0.9353, 0.4372, 0.7894], ["O", 0.8232, 0.5271, 0.7818], ["O", 0.0562, 0.5962, 0.899], ["O", 0.6064, 0.3773, 0.7929], ["O", 0.3929, 0.7372, 0.8029], ["O", 0.1254, 0.5826, 0.4424], ["O", 0.3782, 0.381, 0.9846], ["Si", 0.0958, 0.26, 0.905], ["O", 0.1928, 0.7227, 0.7505], ["O", 0.1264, 0.8702, 0.6961], ["O", 0.5663, 0.9167, 0.8016], ["O", 0.6202, 0.3315, 0.5578], ["O", 0.4494, 0.7197, 0.6009], ["O", 0.8827, 0.6541, 0.6207], ["O", 0.3042, 0.0375, 0.5458], ["Si", 0.1677, 0.7274, 0.6968], ["O", 0.2493, 0.3508, 0.4693], ["O", 0.668, 0.4703, 0.4896], ["Si", 0.8503, 0.2232, 0.851], ["O", 0.5208, 0.098, 0.8831], ["O", 0.6592, 0.5814, 0.5876], ["Si", 0.4857, 0.3385, 0.82], ["O", 0.7403, 0.7781, 0.4847], ["Si", 0.2213, 0.452, 0.6017], ["O", 0.3943, 0.8709, 0.9893], ["Si", 0.7431, 0.6938, 0.6075], ["O", 0.3808, 0.4387, 0.8112], ["Si", 0.6086, 0.6205, 0.9266], ["Si", 0.3859, 0.4737, 0.6924], ["O", 0.6833, 0.3587, 0.6363], ["Si", 0.581, 0.226, 0.8973], ["O", 0.2119, 0.0845, 0.7166], ["Si", 0.1465, 0.3633, 0.7281], ["O", 0.7078, 0.4985, 0.7028], ["O", 0.879, 0.3871, 0.9846], ["O", 0.022, 0.2418, 0.5247], ["O", 0.8256, 0.0347, 0.7571], ["O", 0.3233, 0.4512, 0.6406], ["Zr", 0.3657, 0.7207, 0.8768], ["O", 0.0715, 0.2569, 0.9562], ["O", 0.8785, 0.3129, 0.8128], ["O", 0.131, 0.2875, 0.6842], ["O", 0.1878, 0.1517, 0.8907], ["O", 0.3295, 0.0034, 0.7814], ["O", 0.0355, 0.7208, 0.9656], ["Zr", 0.4874, 0.7558, 0.6675], ["Si", 0.657, 0.2533, 0.6013], ["Si", 0.9848, 0.569, 0.6435], ["O", 0.5447, 0.1649, 0.6175], ["O", 0.2791, 0.9372, 0.8706], ["O", 0.1991, 0.5381, 0.9633], ["Si", 0.7134, 0.8592, 0.5271], ["O", 0.3, 0.7089, 0.6746], ["O", 0.8631, 0.0762, 0.8387], ["O", 0.4742, 0.0973, 0.6997], ["O", 0.0168, 0.0442, 0.5743], ["O", 0.2207, 0.2867, 0.763], ["Si", 0.987, 0.3863, 0.5145], ["O", 0.4721, 0.9386, 0.6367], ["O", 0.8546, 0.4039, 0.5401], ["Si", 0.7775, 0.3972, 0.6748]]}, "structure_after_r2scan": {"lattice_angstrom": [[10.88, 0.0, 0.0], [0.0, 10.88, 0.0], [0.0, 0.0, 31.438]], "sites_fractional": [["Si", 0.0501, 0.0189, 0.4356], ["Si", 0.2255, 0.2567, 0.4264], ["Si", 0.0077, 0.4941, 0.4241], ["Si", 0.2264, 0.6924, 0.4226], ["Si", 0.492, 0.0135, 0.4296], ["Si", 0.7127, 0.1992, 0.4396], ["Si", 0.5619, 0.4973, 0.4566], ["Si", 0.7089, 0.7311, 0.4355], ["Si", 0.1138, 0.3703, 0.3783], ["Si", 0.3712, 0.1387, 0.3877], ["Si", 0.1318, 0.8685, 0.3896], ["Si", 0.3819, 0.5933, 0.3878], ["Si", 0.6223, 0.366, 0.3987], ["Si", 0.8729, 0.1075, 0.3978], ["Si", 0.6108, 0.8718, 0.3898], ["Si", 0.8641, 0.6279, 0.3936], ["Si", 0.9843, 0.2346, 0.3456], ["Si", 0.2526, 0.0003, 0.3459], ["Si", 0.9946, 0.748, 0.3476], ["Si", 0.2475, 0.4982, 0.342], ["Si", 0.503, 0.2566, 0.3469], ["Si", 0.7473, 0.9936, 0.3484], ["Si", 0.4903, 0.7413, 0.3463], ["Si", 0.7456, 0.4945, 0.3497], ["Si", 0.125, 0.125, 0.3028], ["Si", 0.375, 0.375, 0.3028], ["Si", 0.125, 0.625, 0.3028], ["Si", 0.375, 0.875, 0.3028], ["Si", 0.625, 0.125, 0.3028], ["Si", 0.875, 0.375, 0.3028], ["Si", 0.625, 0.625, 0.3028], ["Si", 0.875, 0.875, 0.3028], ["Si", 0.0, 0.0, 0.2595], ["Si", 0.25, 0.25, 0.2595], ["Si", 0.0, 0.5, 0.2595], ["Si", 0.25, 0.75, 0.2595], ["Si", 0.5, 0.0, 0.2595], ["Si", 0.75, 0.25, 0.2595], ["Si", 0.5, 0.5, 0.2595], ["Si", 0.75, 0.75, 0.2595], ["Si", 0.125, 0.375, 0.2163], ["Si", 0.375, 0.125, 0.2163], ["Si", 0.125, 0.875, 0.2163], ["Si", 0.375, 0.625, 0.2163], ["Si", 0.625, 0.375, 0.2163], ["Si", 0.875, 0.125, 0.2163], ["Si", 0.625, 0.875, 0.2163], ["Si", 0.875, 0.625, 0.2163], ["Si", 0.0, 0.25, 0.173], ["Si", 0.25, 0.0, 0.173], ["Si", 0.0, 0.75, 0.173], ["Si", 0.25, 0.5, 0.173], ["Si", 0.5, 0.25, 0.173], ["Si", 0.75, 0.0, 0.173], ["Si", 0.5, 0.75, 0.173], ["Si", 0.75, 0.5, 0.173], ["Si", 0.125, 0.125, 0.1298], ["Si", 0.375, 0.375, 0.1298], ["Si", 0.125, 0.625, 0.1298], ["Si", 0.375, 0.875, 0.1298], ["Si", 0.625, 0.125, 0.1298], ["Si", 0.875, 0.375, 0.1298], ["Si", 0.625, 0.625, 0.1298], ["Si", 0.875, 0.875, 0.1298], ["Si", 0.0072, 0.0015, 0.0867], ["Si", 0.252, 0.2456, 0.085], ["Si", 0.9972, 0.5067, 0.0859], ["Si", 0.254, 0.7448, 0.0859], ["Si", 0.5005, 0.0062, 0.0853], ["Si", 0.7518, 0.2482, 0.0863], ["Si", 0.5043, 0.4981, 0.0859], ["Si", 0.7476, 0.7513, 0.0869], ["Si", 0.1313, 0.3838, 0.0456], ["Si", 0.3809, 0.1277, 0.0373], ["Si", 0.1341, 0.8766, 0.0434], ["Si", 0.3876, 0.6267, 0.0415], ["Si", 0.6273, 0.3705, 0.0417], ["Si", 0.8937, 0.1385, 0.044], ["Si", 0.6357, 0.8879, 0.0439], ["Si", 0.8651, 0.6288, 0.0409], ["Si", 0.9917, 0.2924, 0.9994], ["Si", 0.2873, 0.966, 0.9987], ["Si", 0.9764, 0.7823, 0.005], ["Si", 0.2766, 0.4805, 0.0019], ["Si", 0.4859, 0.2788, 0.9934], ["Si", 0.785, 0.0001, 0.0039], ["Si", 0.5042, 0.7728, 0.002], ["Si", 0.7639, 0.4757, 0.9972], ["Zr", 0.4787, 0.5352, 0.5986], ["Zr", 0.827, 0.0836, 0.699], ["Si", 0.8893, 0.9677, 0.7994], ["O", 0.9943, 0.076, 0.6769], ["Zr", 0.1711, 0.133, 0.5703], ["O", 0.5654, 0.872, 0.5349], ["O", 0.6228, 0.6817, 0.7894], ["O", 0.7616, 0.8829, 0.896], ["O", 0.6616, 0.7353, 0.6468], ["O", 0.5521, 0.2426, 0.9478], ["O", 0.7225, 0.2264, 0.8805], ["O", 0.7975, 0.2588, 0.7025], ["O", 0.4169, 0.3237, 0.7071], ["Si", 0.1349, 0.1225, 0.6745], ["Si", 0.7287, 0.3599, 0.5194], ["Si", 0.5154, 0.782, 0.7769], ["Zr", 0.8752, 0.9979, 0.9147], ["O", 0.2693, 0.7149, 0.4729], ["O", 0.3121, 0.5051, 0.5638], ["O", 0.508, 0.3257, 0.8703], ["Zr", 0.1765, 0.9164, 0.7545], ["O", 0.4677, 0.5905, 0.9078], ["Zr", 0.6855, 0.7899, 0.8494], ["O", 0.2389, 0.5863, 0.8458], ["Zr", 0.4349, 0.9977, 0.8374], ["O", 0.448, 0.1848, 0.8035], ["O", 0.2873, 0.7988, 0.546], ["O", 0.7633, 0.7805, 0.5691], ["Si", 0.1188, 0.5063, 0.8612], ["O", 0.2028, 0.0909, 0.6307], ["O", 0.8886, 0.8956, 0.9837], ["O", 0.8308, 0.8396, 0.8131], ["O", 0.0119, 0.3828, 0.7468], ["O", 0.7818, 0.9755, 0.5191], ["Si", 0.5479, 0.0494, 0.655], ["Zr", 0.6509, 0.5125, 0.7604], ["Zr", 0.3696, 0.1674, 0.7413], ["O", 0.1391, 0.1399, 0.4415], ["O", 0.1013, 0.472, 0.5249], ["O", 0.4983, 0.8033, 0.7274], ["O", 0.1375, 0.3715, 0.8823], ["O", 0.0672, 0.9579, 0.4836], ["Si", 0.1295, 0.6445, 0.9368], ["O", 0.237, 0.735, 0.9213], ["O", 0.6901, 0.6425, 0.8859], ["O", 0.4467, 0.4972, 0.4892], ["O", 0.4919, 0.5473, 0.6634], ["O", 0.0417, 0.4905, 0.818], ["Zr", 0.3011, 0.5664, 0.7789], ["O", 0.5848, 0.7247, 0.9614], ["O", 0.0507, 0.6286, 0.682], ["O", 0.5944, 0.636, 0.4413], ["O", 0.0365, 0.9592, 0.7913], ["Si", 0.1886, 0.997, 0.904], ["Zr", 0.2631, 0.513, 0.4949], ["O", 0.7599, 0.2354, 0.4899], ["O", 0.3941, 0.9532, 0.4633], ["O", 0.763, 0.0709, 0.9587], ["O", 0.1963, 0.306, 0.5856], ["O", 0.9105, 0.4338, 0.6593], ["O", 0.444, 0.5444, 0.7378], ["O", 0.2355, 0.0053, 0.9525], ["O", 0.5039, 0.8305, 0.8712], ["O", 0.2339, 0.4726, 0.7199], ["Zr", 0.888, 0.1047, 0.5405], ["O", 0.6814, 0.5089, 0.9546], ["O", 0.9596, 0.4056, 0.4631], ["O", 0.6012, 0.1014, 0.4507], ["O", 0.951, 0.2076, 0.8918], ["O", 0.6898, 0.0159, 0.6654], ["Zr", 0.4222, 0.8859, 0.572], ["Zr", 0.2461, 0.8951, 0.4947], ["O", 0.0944, 0.5168, 0.6119], ["O", 0.7879, 0.1649, 0.5889], ["O", 0.0487, 0.9477, 0.9036], ["Si", 0.9379, 0.4204, 0.7897], ["O", 0.8236, 0.5073, 0.7811], ["O", 0.0525, 0.5881, 0.897], ["O", 0.6017, 0.3686, 0.7932], ["O", 0.394, 0.7233, 0.8025], ["O", 0.1269, 0.5803, 0.4413], ["O", 0.3758, 0.3792, 0.9829], ["Si", 0.0919, 0.2488, 0.9058], ["O", 0.1897, 0.7103, 0.7508], ["O", 0.1186, 0.8578, 0.6974], ["O", 0.5659, 0.9054, 0.8011], ["O", 0.6283, 0.3188, 0.5562], ["O", 0.445, 0.7099, 0.6012], ["O", 0.8783, 0.6397, 0.6207], ["O", 0.3053, 0.0285, 0.5441], ["Si", 0.1635, 0.7161, 0.6974], ["O", 0.2546, 0.3465, 0.467], ["O", 0.6782, 0.4647, 0.4891], ["Si", 0.8479, 0.2105, 0.8538], ["O", 0.5249, 0.0887, 0.8821], ["O", 0.6552, 0.5691, 0.5869], ["Si", 0.4806, 0.3263, 0.8196], ["O", 0.7443, 0.7686, 0.4842], ["Si", 0.2188, 0.4432, 0.6007], ["O", 0.3953, 0.8667, 0.9865], ["Si", 0.7396, 0.6805, 0.6067], ["O", 0.3723, 0.4216, 0.8091], ["Si", 0.6062, 0.6129, 0.9271], ["Si", 0.3831, 0.4631, 0.6926], ["O", 0.688, 0.3442, 0.6352], ["Si", 0.5775, 0.2198, 0.8974], ["O", 0.2163, 0.0675, 0.7144], ["Si", 0.1462, 0.346, 0.7279], ["O", 0.7057, 0.4836, 0.7023], ["O", 0.8793, 0.384, 0.9831], ["O", 0.0283, 0.2325, 0.5228], ["O", 0.8258, 0.0284, 0.7582], ["O", 0.3188, 0.4451, 0.6405], ["Zr", 0.3644, 0.7125, 0.8775], ["O", 0.0738, 0.2527, 0.957], ["O", 0.8871, 0.2999, 0.8161], ["O", 0.1331, 0.2725, 0.6832], ["O", 0.1851, 0.1431, 0.8901], ["O", 0.3306, 0.9897, 0.7806], ["O", 0.0265, 0.7157, 0.9627], ["Zr", 0.4851, 0.7452, 0.6672], ["Si", 0.6649, 0.2401, 0.5995], ["Si", 0.9823, 0.5564, 0.6432], ["O", 0.5524, 0.1506, 0.6153], ["O", 0.2831, 0.9302, 0.8706], ["O", 0.1932, 0.5322, 0.9624], ["Si", 0.712, 0.8472, 0.5268], ["O", 0.2962, 0.7002, 0.6752], ["O", 0.858, 0.0638, 0.8407], ["O", 0.4805, 0.0887, 0.698], ["O", 0.0191, 0.0342, 0.5724], ["O", 0.2203, 0.2657, 0.7617], ["Si", 0.9943, 0.3775, 0.513], ["O", 0.4732, 0.9278, 0.6361], ["O", 0.8624, 0.3948, 0.539], ["Si", 0.7778, 0.3826, 0.6747]]}, "definitions": "The barrier for holes is the channel's valence edge less the insulator's, and that for electrons is the insulator's conduction edge less the channel's. By our own rule, the glass's valence edge passes over one filled level for every 20 anions, which in oxides usually puts it 0.2 to 0.7 eV under the highest, and with nitrogen can put it further. Its conduction edge passes over up to as many empty levels that are spread over fewer than ten atoms.", "run_times": ["r²SCAN and HSE06 on the channel's crystal in our DFT code (8 atoms): 26 s on 16 vCPUs (Intel Xeon).", "melt, quench and vibrations of the glass with PET-MAD, 6 runs (105 atoms): 914 to 1,838 s each on 4 vCPUs (AMD EPYC, Intel Xeon).", "r²SCAN relaxation of the glass in our DFT code, 6 runs (105 atoms): 167 to 313 s each on 16 vCPUs (AMD EPYC).", "levels of the glass in our DFT code, once with HSE06 and twice with dielectric-dependent PBE0, 6 runs (105 atoms): 193 to 270 s each on 16 vCPUs (AMD EPYC).", "melt and quench of the insulator on the channel with PET-MAD, 10 runs (224 atoms): 1,053 to 1,274 s each on 16 vCPUs (AMD EPYC).", "r²SCAN relaxation of the stack in our DFT code, 10 runs (224 atoms): 107 to 397 s each on 16 vCPUs (AMD EPYC, Intel Xeon)."]}